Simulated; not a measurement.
{"formula": "La2RhGa2", "space_group": "C2/m", "property": "Bader charges", "method": {"name": "r²SCAN, with Bader's analysis of the density", "program": "our DFT code", "known_error": "In our tests on over 100 crystals, our DFT code's and VASP's mean charges of an element differed by 0.01 e in the median, and by about 0.3 e at most, in perchlorates, where our DFT code's match a calculation with all the electrons."}, "notes": ["Sites are numbered by element in the order of the structure's list, and are given only where an element's atoms differ by 0.05 e or more.", "A Bader charge is not an oxidation state: in a salt it's usually smaller, and in an alloy it also counts how the atoms share the space.", "Our own script averages the atoms' charges, and gives any maximum of the density on a bond between two like atoms of a non-metal or metalloid to those atoms.", "Electrons between the atoms, as in an electride, count as an atom's unless the density has a maximum there."], "structure": {"cell": {"a": 11.833, "b": 3.933, "c": 12.041, "beta": 117.91}, "sites": [["La", "4i", 0.0941, 0, 0.3816], ["La", "4i", 0.2789, 0, 0.8563], ["Rh", "4i", 0.4326, 0, 0.1991], ["Ga", "4i", 0.0305, 0, 0.9143], ["Ga", "4i", 0.3811, 0, 0.3903]], "relaxed_in": "r²SCAN", "starting_structure": "a calculated one from the Alexandria database"}, "values": {"mean_charges_e": {"La": 1.35, "Rh": -1.28, "Ga": -0.71}, "charges_of_unlike_sites_e": {"La1": 1.27, "La2": 1.42, "Ga1": -0.48, "Ga2": -0.94}, "mean_basin_volumes_Å3": {"La": 24.5, "Rh": 24.7, "Ga": 25.0}}, "ground_state": {"method": "r²SCAN", "program": "our DFT code", "energy_above_hull_meV_per_atom": 51, "magnetic_order": "none"}, "run_times": {"this_property": ["Our DFT code, r²SCAN single point with Bader charges (10 atoms, 432 k-points): 23 s on 16 vCPUs (AMD EPYC)."]}}